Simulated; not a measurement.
{"formula": "Ce15B8N25", "space_group": "R-3c", "property": "relaxed structure and ground state", "method": {"name": "PBE0", "program": "The DFT code and perhaps", "in_general": "The crystal is relaxed with density functional theory in a plane-wave PAW code, using PBE0, a hybrid functional with a quarter of exact exchange, with spin. DFT starts from a learned potential's guess (PET-MAD or PET-OMat) where that lies near the starting structure, and from the starting structure too where the guess goes far. A few collinear magnetic orders are tried wherever a moment survives, and the relaxation keeps the starting symmetry unless such an order lowers it. All this is at 0 K, for perfectly ordered crystals, without zero-point energy, spin–orbit coupling, a Hubbard U or long-range dispersion forces. Here r²SCAN relaxes each crystal first and searches its magnetic orders. PBE0 then relaxes it again on a coarser k-mesh, and its energy is corrected to the usual mesh by the change that r²SCAN shows between the two. In HSE06, where we tested it, that leaves an error of about 2 meV per atom in an insulator, and up to 20 in a metal. Where both functionals give a crystal no moments and a gap of over 0.15 eV, and r²SCAN shows that the coarser mesh displaces its structure, that is corrected in the same way.", "caveats": ["Elemental Ce has several states of the f electrons in PBE0, and we haven't checked that the lowest is found. So a formation energy is less sure than usual."]}, "notes": ["Ce's 4f electrons are in the valence. Functionals often place such levels poorly, and we haven't tested PBE0 on them.", "Elemental Ce has several states of the f electrons in PBE0, and we haven't checked that the lowest is found. So a formation energy is less sure than usual."], "caution": "Some of these results are doubtful; see the notes after them.", "values": {"volume_Å3_per_atom": 12.82, "density_g_per_cm3": 6.85, "formation_energy_eV_per_atom": -1.429, "band_gap_eV": 1.09, "least_direct_gap_eV": 1.09, "magnetic_order": "ferromagnetic", "net_spin_moment_μB_per_formula_unit": 9.0, "largest_atomic_spin_moment_μB": 0.93}, "structure": {"cell": {"a": 14.32, "c": 20.791}, "sites": [["Ce", "18e", 0.1512, 0, 0.25], ["Ce", "36f", 0.001, 0.2595, 0.8377], ["Ce", "36f", 0.0122, 0.1561, 0.07], ["B", "12c", 0, 0, 0.1683], ["B", "36f", 0.0224, 0.4589, 0.6254], ["N", "6b", 0, 0, 0], ["N", "36f", -0.0002, 0.2105, 0.9519], ["N", "36f", 0.0124, 0.4879, 0.422], ["N", "36f", 0.017, 0.1077, 0.8278], ["N", "36f", 0.0552, 0.4492, 0.8261]], "relaxed_in": "PBE0", "starting_structure": "a measured one from the Crystallography Open Database", "before_relaxation": {"space_group": "R-3c", "cell": {"a": 14.5, "c": 21.155}, "sites": [["Ce", "18e", 0.1494, 0, 0.25], ["Ce", "36f", 0.0018, 0.2597, 0.8373], ["Ce", "36f", 0.0161, 0.158, 0.0719], ["B", "12c", 0, 0, 0.165], ["B", "36f", 0.029, 0.469, 0.626], ["N", "6b", 0, 0, 0], ["N", "36f", 0.003, 0.207, 0.957], ["N", "36f", 0.0077, 0.4833, 0.4203], ["N", "36f", 0.0147, 0.1063, 0.8333], ["N", "36f", 0.044, 0.453, 0.821]]}}, "measured": ["The calculation began from the structure of COD 1511691 (Gaude et al., Journal of Solid State Chemistry, 1985, doi:10.1016/0022-4596(85)90311-1)."], "notes_on_the_results": {"notes": ["Relaxed Ce₁₅B₈N₂₅: space group R-3c, 96 atoms in the primitive cell, 12.82 Å³ per atom, 6.85 g/cm³", "Neighbours: Ce1 has 8 N at 2.35 to 2.66 Å, 4 B (2 at 2.70 and 2 at 2.75 Å) and 10 Ce at 3.65 to 3.75 Å. Ce2 has 8 N at 2.31 to 3.00 Å, 5 B (3 at 2.82 to 3.03 and 2 at 3.71 to 3.93 Å) and 9 Ce at 3.63 to 3.93 Å [1 more N at 3.94 Å]. Ce3 has 9 N at 2.40 to 3.17 Å, 4 B (3 at 2.91 to 3.01 and 1 at 3.79 Å) and 9 Ce at 3.62 to 3.93 Å [1 more B at 4.01 Å]. B1 and B2 have 3 N at 1.44 to 1.48 Å. N1 has 6 Ce at 2.60 Å. N2 and N3 have 1 B at 1.47 to 1.48 Å and 5 Ce at 2.45 to 2.87 Å. N4 has 1 B at 1.44 Å and 5 Ce (2 at 2.31 to 2.35 and 3 at 2.66 to 2.92 Å). N5 has 1 B at 1.44 Å and 5 Ce (3 at 2.40 to 2.45 and 2 at 3.00 to 3.17 Å).", "Formation energy: −1.429 eV per atom, from double hcp Ce (space group P6_3/mmc, ferromagnetic in the lowest state that our search found in PBE0; PBE0 puts this form 16 meV per atom lower than fcc Ce), α-rhombohedral B (space group R-3m) and N₂ molecules.", "Magnetism: ferromagnetic, with a net moment of 9.00 μB per formula unit (μ₀M = 0.170 T). The pairs that N bridges at over 140° are Ce–N–Ce at 5.08 to 5.40 Å (157 to 180°). The moments within atomic spheres, whose radii are about 0.4 of each atom's shortest bond and so grow with it, are Ce2 0.50, Ce3 0.93, N1 −0.04, N2 −0.04 μB. This order is the lowest that a search in r²SCAN found from 80 collinear starts. r²SCAN ranked the orders without a gap, which changes the couplings, so an order that wasn't tried in PBE0 may lie lower. PBE0 didn't give both parallel and opposed spins in states that can be compared, so no energy between orders is given.", "PBE0 began from r²SCAN's result, and ran on a coarser k-mesh. r²SCAN makes this crystal a metal, unlike PBE0, so it can't correct the energy for that mesh, which may leave it off by a few meV per atom.", "r²SCAN had relaxed the crystal to 12.73 Å³ per atom.", "The first relaxation, in r²SCAN, ended with no gap, so PBE0 was also started from the starting structure. That gave no result.", "Band gap (PBE0): 1.09 eV, direct, at the zone-boundary point k = (0, 0.5, 1). Both edges belong to the majority spin. The valence bands are as high at a point near k = (0.14, 0, 0.25), to within 0.01 eV. Here k is in the reciprocal axes of the conventional cell. On this structure r²SCAN has no gap."]}, "run_times": {"this_calculation": ["The learned potential PET-MAD, first guess at the structure, which DFT may not use (96 atoms): 20 s on 4 vCPUs (AMD EPYC).", "r²SCAN single point, 29 runs (96 atoms): from 2.2 min (32 k-points, light settings) to 69 min (72 k-points, spin-polarised) on 16 vCPUs, summing to 7.5 h.", "r²SCAN single point, 141 runs (96 atoms, spin-polarised): from 3.6 min to 4.1 h (both of those: 32 k-points, light settings) on 32 vCPUs, summing to 226 h.", "r²SCAN relaxation, 2 runs (96 atoms, 50 k-points): 12 min (8 steps) and 2.8 h (spin-polarised, 9 steps) on 16 vCPUs.", "r²SCAN relaxation (96 atoms, 50 k-points, spin-polarised, 12 steps): 8.9 h on 32 vCPUs (AMD EPYC).", "r²SCAN single point, with its SCF unconverged, 137 runs (96 atoms, spin-polarised): from 7.8 min (3×3×3 k-mesh) to 2.4 h (32 k-points, light settings) on 16 vCPUs, summing to 90 h.", "r²SCAN single point, with its SCF unconverged, 6 runs (96 atoms, spin-polarised): from 54 min (80 k-points) to 4.1 h (108 k-points) on 32 vCPUs, summing to 16 h.", "r²SCAN relaxation, with its SCF unconverged, 3 runs (96 atoms, 50 k-points, spin-polarised): 31 min to 1.9 h each on 16 vCPUs (AMD EPYC), summing to 4.0 h.", "r²SCAN relaxation, out of memory (96 atoms, 50 k-points, spin-polarised): 6 s on 32 vCPUs (Intel Xeon).", "r²SCAN single point, out of memory, 3 runs (96 atoms, spin-polarised): from 4 s (80 k-points) to 5 s (108 k-points) on 32 vCPUs, summing to 14 s.", "r²SCAN+U single point, 10 runs (96 atoms): from 5.1 min (32 k-points, light settings) to 66 min (32 k-points, spin-polarised, light settings) on 16 vCPUs, summing to 3.1 h.", "r²SCAN+U single point, 86 runs (96 atoms, spin-polarised): from 8.3 min to 4.4 h (both of those: 32 k-points, light settings) on 32 vCPUs, summing to 181 h.", "r²SCAN+U search for the lowest filling of the orbitals (96 atoms, 4 k-points, spin-polarised, light settings): 24 min on 32 vCPUs (AMD EPYC).", "r²SCAN+U search for the lowest filling of the orbitals (96 atoms, 4 k-points, spin-polarised, light settings): 30 min on 16 vCPUs (Intel Xeon).", "r²SCAN+U single point, with its SCF unconverged, 32 runs (96 atoms, spin-polarised): from 16 min (3×3×3 k-mesh) to 2.1 h (32 k-points, light settings) on 16 vCPUs, summing to 36 h.", "r²SCAN+U single point, with its SCF unconverged, 60 runs (96 atoms, spin-polarised): from 28 min (32 k-points, light settings) to 1.9 h (80 k-points) on 32 vCPUs, summing to 55 h.", "r²SCAN+U single point, out of memory, 7 runs (96 atoms, spin-polarised): from 2 s (80 k-points) to 25 s (108 k-points) on 32 vCPUs, summing to 51 s.", "PBE0 single point, 5 runs (96 atoms, 4 k-points, spin-polarised): 42 min to 2.8 h each on 32 vCPUs, summing to 8.6 h.", "PBEsol+U single point, 4 runs (96 atoms, 4 k-points, spin-polarised): 1.8 min to 2.1 h each on 16 vCPUs (AMD EPYC), summing to 2.9 h.", "PBEsol+U single point (96 atoms, 4 k-points, spin-polarised): 58 min on 32 vCPUs (AMD EPYC).", "PBEsol+U search for the lowest filling of the orbitals, with its SCF unconverged, 3 runs (96 atoms, 4 k-points, spin-polarised, light settings): 11 min each on 4 vCPUs (Intel Xeon), summing to 33 min.", "PBE0 single point, unfinished, 2 runs (96 atoms, 4 k-points, spin-polarised): 10 h each on 32 vCPUs (Intel Xeon).", "PBEsol+U single point, with its SCF unconverged, 6 runs (96 atoms, 4 k-points, spin-polarised): 4.2 to 81 min each on 16 vCPUs, summing to 6.0 h.", "PBE0 single point, with its SCF unconverged, 4 runs (96 atoms, 4 k-points, spin-polarised): 24 to 32 min each on 32 vCPUs (AMD EPYC), summing to 1.9 h.", "PBE0 relaxation, 2 runs (96 atoms, 4 k-points, spin-polarised, 11 steps): 8.7 to 9.2 h each on 32 vCPUs.", "PBEsol+U search for the lowest filling of the orbitals (96 atoms, 4 k-points, spin-polarised, light settings): 66 min on 16 vCPUs (AMD EPYC).", "PBE0 relaxation, unfinished (96 atoms, 4 k-points, spin-polarised): 10 h on 32 vCPUs (Intel Xeon).", "r²SCAN single point with band energies, 2 runs (96 atoms, 108 k-points, spin-polarised): 21 min (bands at 20 k-points) and 29 min (bands at 44 k-points) on 16 vCPUs (Intel Xeon).", "PBE0 single point with band energies (96 atoms, 4 k-points, bands at 2 k-points, spin-polarised): 84 min on 32 vCPUs (AMD EPYC).", "Together these used 20016 vCPU-hours."]}}